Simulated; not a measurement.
{"property": "capture of carriers at a defect's level", "host": "wurtzite AlN", "formula": "AlN", "space_group": "P6_3mc", "defect": "Li on a site of Al next to Sc on a site of Al", "symbol": "Li_Al–Sc_Al", "level": "(+1/0)", "series": ["Capture at the levels of Li_Al–Sc_Al in wurtzite AlN", "Capture at the (+1/0) level of Li_Al in wurtzite AlN, alone and with a neighbouring defect", "Capture at the (+1/0) level of Sc_Al in wurtzite AlN, alone and with a neighbouring defect"], "method": "Every value is calculated by DFT, and not measured, in our plane-wave PAW DFT code. Each is under its method's name: the screened hybrid HSE06; DD-r²SCAN, which is r²SCAN with a share of 1/ε∞ = 0.236 of unscreened exact exchange; the middle-range hybrid HISS; or plain r²SCAN, whose gap is too narrow. The cell has 160 sites, on r²SCAN's lattice, with one mean-value k-point and smooth cutoffs centred on 480 eV (HSE06 and HISS) and 510 eV (DD-r²SCAN and r²SCAN). Each charge's start came from a search of many sites, shapes and spins in r²SCAN and HSE06, on an earlier build. HSE06 relaxed those starts. To find two states that a downhill path joins, one charge's structure is then given the other charge and relaxed. Each method relaxed both states at those spins, and followed each along the line through the minima, with closed shells kept unpolarised. Lower electronic states were searched for at both minima's structures, and not at the other points. The points take a looser SCF tolerance than the default, which moved a test's energy by under 0.2 meV. Where the carrier leaves its orbital on the defect, the difference of the two curves is extended as a straight line. Levels have Kumagai and Oba's correction (Phys. Rev. B 89, 195205), and count from that method's own band edges. The ions beyond the cell are added, as a second vibration that a point charge displaces, to the relaxation energies, Huang–Rhys factors, light, barriers and cross-sections. Cross-sections follow Alkauskas, Yan and Van de Walle (Phys. Rev. B 90, 075202), on each method's anharmonic curves. All take HSE06's electron–phonon coupling with the bands within 26 meV of the edge, uncorrected for the cell's charge, and a point charge's Sommerfeld factor at HSE06's harmonic mean mass. That analysis is by our own code. There is no spin–orbit coupling, dispersion term, vibrational entropy or narrowing of the gap by vibrations.", "lab_check": {"result": "This kind missed most of the marks that were set before it was compared with measurements. Only its levels passed. The figures are HSE06's, mostly for Si, Ge and GaN, and no gate oxide or silicon nitride was checked.", "levels": "Passed in HSE06 and DD-r²SCAN, and missed in the other two. 55 of 57 were found, and missed by 0.13 eV on average (10% of the gap), and by up to 0.67. DD-r²SCAN's missed by 0.13, HISS's by 0.18 and r²SCAN's by 0.28. Differences within a host missed by 0.14 eV, which is 90% of their mean size, though those over 0.2 eV had the right sign in 93% of pairs. The only three in oxides (Ga₂O₃ and ZnO) were all about 0.4 eV too shallow (34 to 71% of their depth). HSE06's gaps of GaN and AlN are 8% too narrow, and the other hybrids' 5 to 16% too wide. Oxides' gaps may be further off.", "relaxation_energies": "Missed. 20 were too large by 0.17 eV on average (53% of the measured mean), as an offset and not a factor, and the other hybrids' were larger still. In GaN about 0.07 eV of that comes from how the measured ones are defined. Changes within a host were good to 28%, and those over 0.1 eV had the right sign in 96% of pairs. Ten phonon energies were 37% too low, largely as they leave out the ions beyond the cell.", "light": "Missed. All 16 energies were too low, by 0.45 eV on average (17%; DD-r²SCAN's missed by 12% and HISS's by 11%) and by up to 1.3 in ZnO, though changes over 0.2 eV within a host all had the right sign. Ten widths in GaN were within 11% on average, but their order was unreliable.", "cross_sections": "Missed badly. 30 of 44 got a value. The 16 that release under three times their relaxation energy were off by a median factor of 10, and by up to 10⁵. The other 14 were off by a median factor of about 6,000, and by up to 10¹⁰ or more, nearly all too low, as were all 7 at attractive centres.", "barriers": "Missed. The cross-sections' own had a value for only 11, which missed by 0.02 eV on average, or as much as their size. Of the 16 classical barriers on the curves, 8 were under 0.1 eV, and the rest were 0.12 to 2.3 eV. So a high barrier or a small cross-section here doesn't show that the real capture is slow."}, "known_error": "A random sample, of 69 levels of 25 defects, was repeated in HSE06 in a cell about twice as large, at one k-point. In gaps over 2 eV the levels moved by 0.3% of the gap on average, the relaxation energies by 1.5% of their mean and the barriers by 5% of theirs. In narrower gaps those were 1.3%, 7% and 27%, the last mostly in a few cases. Cross-sections typically moved under twofold, but at worst by over 10⁵ (in Ge). By the later, fuller set of those repeats, about one in nine distances between the minima, and one in seven Huang–Rhys factors, moved by 10% or more. Searching 26 crossings in all coordinates changed their barriers by about 20% of their mean, and lowered 5 by over 0.1 eV. In a small cell, VASP's HSE06 repeated 172 sums of the two relaxation energies to 0.3% of their mean in the wider gaps, and to 0.5% in the narrower. In one more it ended in another electronic state, and was 55% higher. A barrier that rests on an extended curve is rough. Searching 61 defects again, with three times the random moves, found a lower state at 7 of their 183 stable charges (4%).", "definitions": "Q is the mass-weighted distance along the straight line from the higher charge's minimum (x = 0) to the lower's (x = 1). A charge's relaxation energy is its energy at the other's structure above its own minimum. Its phonon energy is from the cell's curvature along Q about that minimum, and its Huang–Rhys factor counts the phonons in its relaxation. A barrier on the curves is the least classical energy at which the two states meet, with the carrier at its band's edge. Tunnelling or a crossing off the line can make a real activation energy far lower, and a repulsive centre's field adds to it. Marcus's is (released − λ)²/4λ, for the mean relaxation energy λ, where the two are within twofold. A capture is inverted if it releases more than the final charge's relaxation energy. Light's energies are vertical ones, between the level and that band's edge. They're given where they lie in the gap and both charges keep the carrier on the defect, and don't show that it glows. A width is at half height, for a Gaussian. It takes one vibration along the line for all those in the cell, and so is narrower than they would give wherever soft and stiff ones both take part. A cross-section is for direct capture by many phonons alone, into one final structure, and is the coefficient over √(3kT/m), with the density-of-states mass. It leaves out capture through excited or hydrogen-like states, other vibrations, Auger capture and light, so a real one can be far larger. The carrier is taken to be in its band, though many oxides trap holes by themselves. A host's atom between the sites, with an empty site beside it, has sometimes just swung aside by about 1 Å, with its bonds whole. A small v is a vacancy.", "notes_with_values_in_HSE06_unless_they_name_another_method": ["Some of these results are doubtful; see the notes after them."], "band_gap_eV": {"HSE06": 5.59, "DD-r²SCAN": 6.65, "HISS": 6.62, "r²SCAN": 4.91}, "level_above_valence_band_eV": {"HSE06": 0.44, "DD-r²SCAN": 0.96, "HISS": 0.85, "r²SCAN": 0.0}, "distance_between_the_minima_u½Å": {"HSE06": 1.4, "DD-r²SCAN": 1.45, "HISS": 1.49, "r²SCAN": 1.22}, "longest_move_of_an_atom_Å": {"HSE06": 0.15, "DD-r²SCAN": 0.16, "HISS": 0.16, "r²SCAN": 0.13}, "part_of_each_relaxation_energy_from_ions_beyond_the_cell_eV": 0.2, "states": [{"charge": 1, "net_spin_μB": 3, "structure_in_HSE06": "One Sc lies on a 4-fold site of Al, with 4 N at 2.02 to 2.08 Å. One Li lies on a 4-fold site of Al, with 4 N at 1.99 to 2.11 Å. Those two atoms are 3.13 Å apart.", "relaxation_is_a_rough_one_from_an_extended_curve_in": "r²SCAN", "relaxation_energy_eV": {"HSE06": 0.62, "DD-r²SCAN": 0.75, "HISS": 0.82, "r²SCAN": 0.44}, "phonon_energy_meV": {"HSE06": 48, "DD-r²SCAN": 51, "HISS": 53, "r²SCAN": 41}, "Huang_Rhys_factor": {"HSE06": 10.0, "DD-r²SCAN": 12.0, "HISS": 14.0, "r²SCAN": 7.6}}, {"charge": 0, "net_spin_μB": 2, "structure_in_HSE06": "One Sc lies on a 4-fold site of Al, with 5 N at 2.02 to 2.88 Å. One Li lies on a 4-fold site of Al, with 4 N at 1.90 to 2.16 Å. Those two atoms are 2.91 Å apart.", "relaxation_energy_eV": {"HSE06": 0.83, "DD-r²SCAN": 0.95, "HISS": 1.03, "r²SCAN": 0.58}, "phonon_energy_meV": {"HSE06": 55, "DD-r²SCAN": 57, "HISS": 59, "r²SCAN": 53}, "Huang_Rhys_factor": {"HSE06": 13.0, "DD-r²SCAN": 15.0, "HISS": 16.0, "r²SCAN": 9.0}}], "electron_capture": {"reaction": "Li_Al–Sc_Al(+1) + e⁻ → Li_Al–Sc_Al(0)", "centre": "attractive", "energy_released_eV": {"HSE06": 5.16, "DD-r²SCAN": 5.69, "HISS": 5.77, "r²SCAN": 4.9}, "barrier_rests_on_an_extended_curve_in": "HSE06, DD-r²SCAN, HISS and r²SCAN", "barrier_on_the_curves_eV": {"HSE06": "over 2.5", "DD-r²SCAN": "over 2.5", "HISS": "over 2.5", "r²SCAN": "over 2.5"}, "Marcus's_barrier_eV": {"HSE06": "over 2.5", "DD-r²SCAN": "over 2.5", "HISS": "over 2.5", "r²SCAN": "over 2.5"}, "emitted_light_eV": {"HSE06": 4.33, "DD-r²SCAN": 4.74, "HISS": 4.74, "r²SCAN": 4.32}, "its_width_at_0_K_eV": {"HSE06": 0.51, "DD-r²SCAN": 0.57, "HISS": 0.61}, "absorbed_light_that_frees_the_carrier_eV": {"DD-r²SCAN": 6.44, "HISS": 6.59}, "doubts_on_the_cross_section": "In HSE06 the capture releases over three times its relaxation energy, where one vibration gives far too little, and other routes usually take over. The coupling along the line is very weak, as it is where symmetry forbids it, so other vibrations, or a band just past the edge, may carry the capture. An attractive centre often captures much faster through its hydrogen-like states.", "direct_multiphonon_cross_section_at_300_K_cm²": {"HSE06": "under 1e-24", "DD-r²SCAN": "under 1e-24", "HISS": "under 1e-24", "r²SCAN": "under 1e-24"}, "in_HSE06": {"coupling_eV_per_u½Å": 0.0003, "coupling_taken_at": "Li_Al–Sc_Al(+1)", "Sommerfeld_factor_at_300_K": 11.0}}, "hole_capture": {"reaction": "Li_Al–Sc_Al(0) + h⁺ → Li_Al–Sc_Al(+1)", "centre": "neutral", "energy_released_eV": {"HSE06": 0.44, "DD-r²SCAN": 0.96, "HISS": 0.85, "r²SCAN": 0.0}, "barrier_rests_on_an_extended_curve_in": "HSE06, DD-r²SCAN and HISS", "barrier_on_the_curves_eV": {"HSE06": 0.02, "DD-r²SCAN": 0.0, "HISS": 0.0}, "Marcus's_barrier_eV": {"HSE06": 0.03, "DD-r²SCAN": 0.0, "HISS": 0.0, "r²SCAN": 0.13}, "emitted_light_eV": {"DD-r²SCAN": 0.21}, "absorbed_light_that_frees_the_carrier_eV": {"HSE06": 1.27, "DD-r²SCAN": 1.91, "HISS": 1.88, "r²SCAN": 0.58}, "direct_multiphonon_cross_section_at_300_K_cm²": {"HSE06": 1.4e-14, "DD-r²SCAN": 2.4e-14, "HISS": 2.3e-14, "r²SCAN": 1.9e-16}, "its_range_among_the_hybrids_in_decades": 0.2, "in_HSE06": {"coupling_eV_per_u½Å": 0.066, "coupling_taken_at": "Li_Al–Sc_Al(+1)", "Sommerfeld_factor_at_300_K": 1.0, "coefficient_at_300_K_cm³_per_s": 1.3e-07, "cross_section_cm²": {"150 K": 2e-14, "450 K": 1.1e-14}, "its_activation_energy_near_300_K_eV": -0.02}}, "agreement_between_methods": {"the_level_lies": {"in the gap's lower half": "HSE06, DD-r²SCAN, HISS and r²SCAN"}, "the_lower_barrier_on_the_curves_is": {"the hole's": "HSE06, DD-r²SCAN, HISS and r²SCAN"}, "the_electron's_capture_is": {"inverted": "HSE06, DD-r²SCAN, HISS and r²SCAN"}, "the_hole's_capture_is": {"not inverted": "HSE06 and r²SCAN", "inverted": "DD-r²SCAN and HISS"}, "range_of_λ_among_the_hybrids_as_percent_of_its_mean": 24}, "atoms_in_HSE06": {"orbital_that_takes_the_carrier": "By Löwdin's projections at x = 0.5 and one k-point, which can make like atoms differ, it has 56% on N7 (mostly p) and 14% on N1 (mostly p), and 4% on the half of the atoms that is furthest from the defect.", "bonds_and_near_distances_that_change_most_Å_from_+1_to_0": ["N7–Li1 2.112 → 1.905", "N7–Sc1 3.024 → 2.882", "N5–Li1 2.071 → 2.156", "N4–Li1 2.067 → 2.152", "Al1–N7 1.943 → 1.866", "Al2–N7 1.912 → 1.850"], "columns": "atom | place at x = 0, in Å from the defect's middle | move to x = 1, in Å | moments at x = 0 and 1, in μB | Bader charges likewise", "nearest_atoms": ["Sc1 | -0.78 0.45 1.28 | 0.02 -0.01 -0.08 | 0.01 0.01 | 1.94 1.94", "Li1 | 0.78 -0.45 -1.28 | -0.10 0.06 0.10 | 0.07 0.04 | 0.88 0.87", "N1 | 0.90 -0.52 0.70 | 0.04 -0.03 0.06 | 0.23 0.16 | -2.11 -2.16", "N2 | -2.49 -0.52 0.74 | -0.01 0.00 -0.01 | 0.00 0.00 | -2.34 -2.34", "N3 | -0.80 2.42 0.74 | 0.00 0.01 -0.01 | 0.00 0.00 | -2.34 -2.35", "N4 | 2.50 0.57 -1.77 | 0.01 0.00 0.00 | 0.64 0.65 | -1.85 -1.85", "N5 | 0.76 -2.46 -1.77 | 0.01 0.00 0.00 | 0.65 0.65 | -1.85 -1.84", "N6 | -0.80 0.46 3.36 | 0.00 0.00 -0.04 | 0.00 0.00 | -2.35 -2.36", "N7 | -1.01 0.59 -1.73 | 0.10 -0.05 0.06 | 0.65 0.02 | -1.85 -2.44", "Al1 | -0.82 0.48 -3.66 | 0.00 0.00 0.13 | 0.03 0.00 | 2.48 2.48", "Al2 | -0.81 2.38 -1.11 | -0.02 -0.08 -0.04 | 0.02 0.00 | 2.48 2.48"]}, "curves_in_HSE06": {"columns": "x | Q in u½Å | the cell's energy in eV above its own minimum, of Li_Al–Sc_Al(+1) | of Li_Al–Sc_Al(0). Brackets mark a point that the curve leaves out, as one charge's electrons are changing their state there or before it, and a dash one that wasn't obtained.", "points": ["-2.21 | -3.08 | 2.583 | –", "-1.61 | -2.24 | 1.392 | –", "-1.05 | -1.47 | 0.599 | –", "-0.52 | -0.73 | 0.147 | (0.975)", "0.00 | 0.00 | 0.000 | 0.632", "0.25 | 0.35 | 0.033 | 0.375", "0.50 | 0.70 | 0.127 | 0.171", "0.75 | 1.05 | 0.267 | 0.044", "1.00 | 1.40 | (0.417) | 0.000", "1.45 | 2.03 | (0.673) | 0.150", "1.89 | 2.65 | – | 0.614", "2.33 | 3.26 | – | 1.416", "2.77 | 3.88 | – | 2.620"]}, "host_crystal": {"primitive_cell_Å": ["3.1071 0.0000 0.0000", "-1.5536 2.6908 0.0000", "0.0000 0.0000 4.9789"], "supercell_matrix": [[-4, 0, 0], [1, -2, 2], [2, 5, 0]], "nearest_image_Å": 12.4, "means_over_directions_in_r²SCAN": {"optical_permittivity": 4.24, "static_permittivity": 8.23, "mean_longitudinal_optical_phonon_meV": 113}, "masses_of_one_band_and_valley_in_HSE06": {"electron": {"density_of_states": 0.3, "harmonic_mean": 0.3}, "hole": {"density_of_states": 1.6, "harmonic_mean": 0.64}}}, "notes_on_the_results": {"notes_with_values_in_HSE06_unless_they_name_another_method": ["In the search for starts Li_Al–Sc_Al(+1) had another spin within 0.1 eV, so its spin is undecided.", "In HSE06, DD-r²SCAN and HISS the carrier changes its orbital on the defect between the minima. The curves keep to one orbital, so barriers beyond that change are less sure.", "In r²SCAN the curves leave out one or more points at or between the minima, from where the energy or slope breaks from their trend, so barriers beyond that are less sure."]}, "run_times": ["HSE06 relaxation and search for lower electronic states in our DFT code, 3 runs (160 atoms): 20 to 28 s each on one H100.", "HSE06 in our DFT code: both charges' relaxations, the points of both curves, and the searches for lower electronic states (160 atoms): 152 s on one H100.", "HSE06 relaxation of the perfect supercell, and band edges in the primitive cell, in our DFT code (160 atoms): 16 s on one H200.", "HSE06 electron–phonon couplings with the band edges in our DFT code (160 atoms): 113 s on one H100.", "DD-r²SCAN in our DFT code: both charges' relaxations, the points of both curves, and the searches for lower electronic states (160 atoms): 263 s on one H100.", "DD-r²SCAN relaxation of the perfect supercell, and band edges in the primitive cell, in our DFT code (160 atoms): 17 s on one H200.", "HISS in our DFT code: both charges' relaxations, the points of both curves, and the searches for lower electronic states (160 atoms): 298 s on one H100.", "HISS relaxation of the perfect supercell, and band edges in the primitive cell, in our DFT code (160 atoms): 34 s on one H200.", "r²SCAN in our DFT code: both charges' relaxations, the points of both curves, and the searches for lower electronic states (160 atoms): 654 s on 32 vCPUs (AMD EPYC 9755).", "r²SCAN relaxation of the perfect supercell, and band edges in the primitive cell, in our DFT code (160 atoms): 12 s on one H200."]}